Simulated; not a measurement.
{"formula": "TlInMo2O8", "space_group": "Pnma", "property": "effective masses", "method": {"name": "r²SCAN without spin–orbit coupling or phonons, as the bare bands' conductivity masses, averaged over each edge's carriers at 300 K", "program": "The DFT code and BoltzTraP2 26.3.1"}, "notes": ["A carrier's mass is the harmonic mean over directions.", "The distance to the next band is the least at one k-point, among the states within 0.1 eV of the edge.", "Coordinates of k are in the reciprocal axes of the conventional cell.", "The remaining notes are on the crystal's structure and ground state.", "In a wide-gap oxide of Ti, V, Nb, Ta, Mo or W, the gap in r²SCAN is typically 0 to 15% below the measured edge of absorption, by our tests."], "caution": "Some of these results are doubtful; see the notes after them.", "values": {"electron_mass_mₑ": 3.9, "electron_masses_by_direction_mₑ": {"along b": 1.6, "along a": 9.4, "along c": 22}, "electron_density_of_states_mass_mₑ": 7.7, "effective_density_of_conduction_states_at_300_K_per_cm3": 5.3e+20, "conduction_bottom_at": "near k = (0, 0.46, 0)", "distance_to_the_next_conduction_band_eV": 0.0, "hole_mass_mₑ": 2.3, "hole_masses_by_direction_mₑ": {"along a": 1.1, "along c": 4.5, "along b": 6.5}, "hole_density_of_states_mass_mₑ": 2.8, "effective_density_of_valence_states_at_300_K_per_cm3": 1.2e+20, "valence_top_at": "Γ", "distance_to_the_next_valence_band_eV": 0.04}, "structure": {"cell": {"a": 15.113, "b": 5.873, "c": 8.946}, "sites": [["Tl", "4c", 0.1254, 0.25, 0.0675], ["In", "4c", 0.3885, 0.25, 0.192], ["Mo", "4c", 0.2182, 0.25, 0.4966], ["Mo", "4c", 0.4641, 0.25, 0.7874], ["O", "4c", 0.1374, 0.25, 0.3612], ["O", "4c", 0.3218, 0.25, 0.4014], ["O", "4c", 0.3607, 0.25, 0.7067], ["O", "4c", 0.4572, 0.25, 0.984], ["O", "8d", 0.0231, 0.0048, 0.7786], ["O", "8d", 0.2027, 0.5024, 0.605]], "relaxed_in": "r²SCAN", "starting_structure": "a calculated one from the Materials Project"}, "ground_state": {"method": "r²SCAN", "program": "dft", "energy_above_hull_meV_per_atom": 0, "magnetic_order": "none"}, "notes_on_the_results": {"on_the_method": {"known_error": "We have no test on bands as narrow as its electrons', whose masses depend strongly on the functional, and whose real carriers often hop as small polarons, while in our tests the holes' masses of nine semiconductors were 13% off HSE06's."}}, "run_times": {"this_property": ["r²SCAN single point with band energies, 6 runs (48 atoms, 12 k-points): from 18 s (bands at 22 k-points) to 2.6 min (bands at 320 k-points) on 16 vCPUs (AMD EPYC), summing to 8.0 min.", "r²SCAN single point with band energies (48 atoms, 12 k-points, bands at 1 k-point): 12 s on 4 vCPUs (AMD EPYC).", "BoltzTraP2, band interpolation and Boltzmann transport (48 atoms, 22 bands, 428 irreducible k-points): 9 s on 4 vCPUs (Intel Xeon).", "Together these used 2.1 vCPU-hours."]}}